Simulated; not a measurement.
{"formula": "Ag3SnCl2F6", "space_group": "C2/m", "property": "phonon spectrum", "method": {"name": "harmonic phonons by finite displacements in r²SCAN", "program": "The DFT code for the forces and phonopy 4.13 for the interpolation, with our own scripts for the force constants and sums", "known_error": "In our tests on crystals that r²SCAN makes magnetic metals, the highest optical frequency at Γ, without any longitudinal shift, was typically 4% from the measured one and at worst 19% (12 crystals), but it gave a stable ferromagnet (hcp Co) a large imaginary mode in two programs."}, "notes": ["The force constants are from frozen waves at 6 distinct wavevectors, on a superlattice that is at least 9 Å across. The softest waves were calculated again with more k-points.", "The electrons are smeared by 0.15 eV, which weakens any anomaly that comes from the Fermi surface.", "The sums over the modes are given whether or not the crystal survives to each temperature, and leave out anharmonicity, thermal expansion, the electrons' part and the spins' part.", "The k-points can move a metal's low modes far: in our tests a denser mesh raised one by half in one metal, and made a large imaginary one real in another.", "The spectrum is that of this magnetic state, and weak moments that the real metal lacks could hide an instability.", "An instability that the Fermi surface causes between the calculated wavevectors could be missed, as could a weak one to a uniform strain.", "The Debye temperature is that of a Debye spectrum with the same mean frequency, and can lie far from the usual one, which rests on the sound waves.", "Wavevectors q are in the reciprocal axes of the conventional cell.", "The values leave out spin–orbit coupling.", "The remaining notes are on the crystal's structure and ground state.", "Without a U, r²SCAN can turn an insulating oxide or halide with moments into a metal.", "r²SCAN can give a metal moments that are too large, or that the real one lacks, and can choose the wrong order."], "caution": "Some of these results are doubtful; see the notes after them.", "values": {"has_imaginary_modes": false, "highest_frequency_cm-1": 554, "optical_frequencies_at_gamma_cm-1": [25, 46, 50, 54, 72, 72, 76, 88, 91, 112, 116, 119, 125, 164, 168, 173, 179, 204, 212, 218, 218, 231, 234, 246, 252, 255, 288, 419, 447, 510, 526, 549, 553], "frequencies_at_zone_boundary_cm-1": {"q = (1, 0, 1/2)": [16, 23, 45, 52, 62, 72, 72, 72, 78, 79, 84, 89, 104, 116, 131, 140, 143, 144, 160, 177, 180, 207, 214, 219, 230, 241, 256, 258, 262, 287, 447, 459, 507, 510, 542, 551], "q = (1, 0, 0)": [22, 33, 37, 40, 42, 62, 68, 73, 74, 75, 84, 88, 108, 121, 135, 142, 147, 157, 168, 175, 203, 209, 214, 230, 230, 239, 253, 253, 263, 266, 422, 452, 507, 525, 544, 553], "q = (1/2, 1/2, 0)": [23, 28, 34, 40, 47, 56, 60, 68, 80, 86, 86, 93, 106, 121, 128, 141, 153, 164, 168, 180, 196, 199, 212, 230, 231, 241, 242, 250, 263, 275, 442, 452, 494, 521, 545, 554], "q = (1/2, 1/2, 1/2)": [23, 27, 38, 42, 46, 52, 61, 71, 76, 89, 94, 105, 113, 115, 123, 133, 138, 153, 161, 177, 192, 200, 209, 235, 237, 252, 254, 255, 261, 276, 439, 448, 516, 522, 545, 549], "q = (0, 0, 1/2)": [25, 30, 41, 41, 53, 60, 64, 68, 75, 76, 95, 96, 116, 116, 136, 140, 141, 143, 163, 165, 189, 207, 214, 240, 246, 246, 250, 259, 261, 269, 446, 452, 508, 511, 547, 552]}, "dispersion_cm-1": {"(ζ, 0, 0)": {"ζ = 0": [0, 0, 0, 25, 46, 50, 54, 72, 72, 76, 88, 91, 112, 116, 119, 125, 164, 168, 173, 179, 204, 212, 218, 218, 231, 234, 246, 252, 255, 288, 419, 447, 510, 526, 549, 553], "ζ = 1/2*": [19, 20, 26, 45, 48, 50, 55, 73, 74, 75, 83, 99, 100, 123, 125, 132, 160, 160, 173, 173, 206, 212, 216, 226, 230, 232, 247, 250, 260, 281, 421, 450, 508, 525, 546, 553], "ζ = 1": [22, 33, 37, 40, 42, 62, 68, 73, 74, 75, 84, 88, 108, 121, 135, 142, 147, 157, 168, 175, 203, 209, 214, 230, 230, 239, 253, 253, 263, 266, 422, 452, 507, 525, 544, 553]}, "(0, ζ, 0)": {"ζ = 0": [0, 0, 0, 25, 46, 50, 54, 72, 72, 76, 88, 91, 112, 116, 119, 125, 164, 168, 173, 179, 204, 212, 218, 218, 231, 234, 246, 252, 255, 288, 419, 447, 510, 526, 549, 553], "ζ = 1/2*": [25, 26, 37, 40, 47, 52, 61, 68, 72, 86, 89, 100, 104, 122, 127, 140, 152, 166, 169, 180, 196, 199, 212, 230, 234, 234, 248, 249, 265, 274, 442, 452, 494, 521, 545, 554], "ζ = 1": [22, 33, 37, 40, 42, 62, 68, 73, 74, 75, 84, 88, 108, 121, 135, 142, 147, 157, 168, 175, 203, 209, 214, 230, 230, 239, 253, 253, 263, 266, 422, 452, 507, 525, 544, 553]}, "(0, 0, ζ)": {"ζ = 0": [0, 0, 0, 25, 46, 50, 54, 72, 72, 76, 88, 91, 112, 116, 119, 125, 164, 168, 173, 179, 204, 212, 218, 218, 231, 234, 246, 252, 255, 288, 419, 447, 510, 526, 549, 553], "ζ = 1/4*": [23, 26, 31, 33, 48, 51, 56, 68, 75, 83, 84, 94, 113, 120, 124, 129, 155, 160, 165, 170, 200, 207, 216, 225, 241, 246, 246, 252, 258, 282, 431, 449, 510, 518, 548, 553], "ζ = 1/2": [25, 30, 41, 41, 53, 60, 64, 68, 75, 76, 95, 96, 116, 116, 136, 140, 141, 143, 163, 165, 189, 207, 214, 240, 246, 246, 250, 259, 261, 269, 446, 452, 508, 511, 547, 552]}}, "density_of_states": {"bin_width_cm-1": 40, "percent_of_modes": [8, 17, 12, 12, 9, 11, 12, 1, 0, 0, 2, 3, 4, 7]}, "mean_frequency_cm-1": 200, "mean_frequency_by_element_cm-1": {"Ag": 85, "Sn": 207, "Cl": 165, "F": 269}, "debye_temperature_of_the_mean_frequency_K": 384, "widest_gap_cm-1": 129, "branch_groups": [{"branches": 30, "range_cm-1": [0, 290], "kinetic_energy_percent": {"F": 42, "Ag": 30, "Cl": 20}}, {"branches": 2, "range_cm-1": [419, 459], "kinetic_energy_percent": {"F": 100}}, {"branches": 2, "range_cm-1": [494, 526], "kinetic_energy_percent": {"F": 80, "Sn": 20}}, {"branches": 2, "range_cm-1": [542, 554], "kinetic_energy_percent": {"F": 89, "Sn": 11}}], "zero_point_energy_meV_per_atom": 37.3, "vibrational_free_energy_meV_per_atom": {"50 K": 36, "100 K": 30, "200 K": 8, "298 K": -23, "600 K": -163, "1000 K": -406}, "vibrational_entropy_J_per_K_mol_atoms": {"50 K": 6.6, "100 K": 14.6, "200 K": 26.9, "298 K": 35.4, "600 K": 51.9, "1000 K": 64.4}, "isochoric_heat_capacity_J_per_K_mol_atoms": {"50 K": 8.6, "100 K": 14.8, "200 K": 20.3, "298 K": 22.4, "600 K": 24.2, "1000 K": 24.7}, "isochoric_specific_heat_at_298_K_J_per_g_K": 0.429, "mean_on_site_force_constant_N_per_m": {"Ag": 71, "Sn": 517, "Cl": 69, "F": 111}, "rms_displacement_along_one_axis_at_298_K_Å": null, "rms_displacement_along_one_axis_at_0_K_Å": null, "rms_displacement_by_axis_at_298_K_Å": null}, "structure": {"cell": {"a": 12.847, "b": 6.675, "c": 4.773, "beta": 88.22}, "sites": [["Ag", "2a", 0, 0, 0], ["Ag", "4f", 0.25, 0.25, 0.5], ["Sn", "2d", 0, 0.5, 0.5], ["Cl", "4i", 0.1794, 0, 0.1734], ["F", "4i", 0.3688, 0, 0.7253], ["F", "8j", 0.0636, 0.2856, 0.7269]], "relaxed_in": "r²SCAN", "starting_structure": "a calculated one from the Alexandria database"}, "ground_state": {"method": "r²SCAN", "program": "dft", "energy_above_hull_meV_per_atom": 0, "magnetic_order": "antiferromagnetic", "kind_of_order_is_decided_in_this_method": false}, "notes_on_the_results": {"notes": ["No mode is imaginary at the wavevectors that were calculated. Between them the interpolation dips to 9i cm⁻¹ in a few modes, which is probably its own error. Calculated directly at q = (3/4, 1/4, 1/4), where it gave 8i, the lowest mode is 17 cm⁻¹.", "The zone's boundary is listed only where a wave doubles the cell. The softest mode there has 82% of its kinetic energy on Ag, and moves the atoms mostly along c. Ag moves furthest.", "The displacements are unsettled and may be far off, and the sums at 50 to 200 K are less sure than the rest, since they rest on the longest waves, which the interpolation makes too soft.", "It's calculated as a metal, without LO–TO splitting, so if the real crystal has a gap, the top of each band of modes may be too low.", "The forces are those of its calculated antiferromagnetic order at 0 K.", "The dispersion's lines are in the reciprocal axes of the conventional cell, and run from Γ up to the wave that doubles the primitive cell. A point with * is interpolated, which is least sure for the lowest branches, and can make a real mode imaginary. On a superlattice under 10 Å across, a low mode with * can be off by half or more, as one was in our test of HfVGe. Here the interpolation may well make the lowest modes too soft.", "The remaining notes are on the crystal's structure and ground state.", "The magnetic order is undecided, since the lowest states are too close to rank with confidence.", "The ground state's Fermi level lies about 0.4 eV below a gap of about 2.2 eV, with 2 holes between them for every 24 atoms."]}, "run_times": {"this_property": ["r²SCAN single point, 117 runs (spin-polarised): from 70 s (24 atoms, 192 k-points) to 12 min (24 atoms, 480 k-points) on 16 vCPUs, summing to 8.9 h.", "r²SCAN single point, 69 runs (spin-polarised): from 3.0 min to 7.1 min (both of those: 96 atoms, 45 k-points) on 32 vCPUs (Intel Xeon), summing to 4.9 h.", "phonopy, phonon spectrum and thermal properties from given force constants (12 atoms): 2 s on 4 vCPUs (AMD EPYC).", "phonopy, phonon density of states from given force constants (12 atoms): 2 s on 4 vCPUs (AMD EPYC).", "phonopy, phonon dispersion from given force constants (12 atoms): 2 s on 4 vCPUs (AMD EPYC).", "Together these used 299 vCPU-hours."]}}